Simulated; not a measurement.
{"formula": "Sc4In3Al", "space_group": "P4/mmm", "property": "surface energy and work function", "of": {"face": "(1 0 0)", "terminations": ["4 Sc, with In3Al at 1.58 Å beneath it as cut", "In3Al, with 4 Sc at 1.58 Å beneath it as cut"]}, "method": {"name": "r²SCAN on a slab", "program": "dft", "known_error": "In our r²SCAN tests on four faces of Fe and Ni, work functions were 0.25 to 1.0 eV too low, and Fe's mean surface energy matched measurement; other magnets' are untested."}, "notes": ["The slab was started in the crystal's magnetic order, and no other was tried at the face.", "The surface stress is rough: in our test on one face of a metal, it went from 0.8 to 1.9 N/m with the mesh and the thickness.", "The moments are sizes, for each element's outermost atoms, however deep those lie. Each is within a sphere whose radius is about 0.4 of its atom's shortest bond, so a change in that bond at the face changes the value by that alone.", "The slab's two sides differ, so its energy and stress are their means, and any pair of numbers is in the order of the terminations.", "The slab is bare and stoichiometric. A learned potential (PET-OMat) chose its cut and starting positions, from which r²SCAN relaxed it, with its middle held. A reconstruction may have been missed, and no other thickness was tried.", "The remaining notes are on the crystal's structure and ground state.", "r²SCAN can give a metal moments that are too large, or that the real one lacks, and can choose the wrong order."], "caution": "The crystal's structure or ground state is in some doubt; see the notes after the results.", "structure": {"cell": {"a": 3.157, "c": 17.278}, "sites": [["Sc", "2g", 0, 0, 0.128], ["Sc", "2g", 0, 0, 0.3845], ["In", "1c", 0.5, 0.5, 0], ["In", "2h", 0.5, 0.5, 0.2551], ["Al", "1d", 0.5, 0.5, 0.5]], "relaxed_in": "r²SCAN", "starting_structure": "a calculated one from the Alexandria database", "slab": {"atoms": 32, "thickness_A": 12.6, "surface_cell": {"a": 3.16, "b": 17.28, "gamma": 90.0}}}, "values": {"mean_surface_energy_J_per_m2": 1.43, "work_function_eV": [3.02, 4.2], "mean_tensile_surface_stress_averaged_over_directions_N_per_m": 0.7, "outer_atoms_move_out_from_slab_middle_A": [{"Sc": -0.09}, {"In": -0.04, "Al": -0.28}], "moment_within_spheres_of_topmost_atoms_μB": [{"Sc": 0.51}, {"Sc": 0.12}], "their_moment_within_spheres_in_the_crystal_μB": [{"Sc": 0.34}, {"Sc": 0.34}]}, "ground_state": {"method": "r²SCAN", "program": "dft", "energy_above_hull_meV_per_atom": 6, "magnetic_order": "antiferromagnetic", "kind_of_order_is_decided_in_this_method": false}, "notes_on_the_results": {"notes": ["The cut breaks 22.0 Sc–In (3.13 to 3.16 Å), 7.3 Sc–Al (2.99 Å), 7.3 Sc–Sc (3.16 Å), 5.5 In–In (3.16 Å) and 1.8 Al–Al (3.16 Å) bonds per nm², for the two new faces together.", "Another cut of this face gives 1.43 J/m², as the mean of its two sides.", "Another cut of this face gives 1.45 J/m².", "The remaining notes are on the crystal's structure and ground state.", "The magnetic order is undecided, since the lowest states are too close to rank with confidence."]}, "run_times": {"this_property": ["The learned potential PET-OMat, first guess at the structure, which DFT may not use (8 atoms): 11 s on 4 vCPUs (AMD EPYC).", "The learned potential PET-OMat, screening and relaxations of candidate slabs, 4 runs (at most 96 atoms): from 20 s (1 face) to 2.3 min (15 faces) on 16 vCPUs (AMD EPYC), summing to 3.6 min.", "r²SCAN relaxation in a fixed cell, 5 runs (spin-polarised, cell with vacuum): from 22 s (8 atoms, 144 k-points, 4 steps) to 7.6 min (32 atoms, 36 k-points, 5 steps) on 16 vCPUs, summing to 17 min.", "r²SCAN single point, 7 runs (spin-polarised): from 30 s (8 atoms, 1,296 k-points) to 9.5 min (32 atoms, 72 k-points, cell with vacuum) on 16 vCPUs, summing to 21 min.", "r²SCAN single point (8 atoms, 324 k-points, spin-polarised, cell with vacuum): 2.1 min on 4 vCPUs (Intel Xeon).", "Together these used 11 vCPU-hours.", "These runs were for 5 cuts of its faces together."]}}